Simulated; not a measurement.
{"formula": "Yb(O2)F2", "space_group": "C2/m", "property": "Bader charges", "method": {"name": "r²SCAN+rVV10, with Bader's analysis of the density", "program": "our DFT code", "known_error": "In our tests on over 100 crystals, our DFT code's and VASP's mean charges of an element differed by 0.01 e in the median, and by about 0.3 e at most, in perchlorates, where our DFT code's match a calculation with all the electrons."}, "notes": ["A Bader charge is not an oxidation state: in a salt it's usually smaller, and in an alloy it also counts how the atoms share the space.", "Our own script averages the atoms' charges, and gives any maximum of the density on a bond between two like atoms of a non-metal or metalloid to those atoms.", "The values leave out spin–orbit coupling.", "The remaining notes are on the crystal's structure and ground state.", "r²SCAN binds trivalent Yb too weakly, by about 0.6 eV for each Yb atom beyond its usual error, and divalent YbCl₂ by 0.4, in our tests against measurement. It also puts Yb's filled 4f levels too high, which narrows the gap of a compound of divalent Yb or closes it.", "Beside the open 4f shell of trivalent Ce, Eu or Yb, the gap in r²SCAN+rVV10 usually opens at the 4f levels, and was 4 to 8 times too narrow in our tests on five oxides.", "r²SCAN+rVV10 can choose the wrong magnetic order, or give one to a crystal that really has none."], "caution": "The crystal's structure or ground state is in some doubt; see the notes after the results.", "values": {"mean_charges_e": {"Yb": 2.21, "O": -0.31, "F": -0.8}, "mean_basin_volumes_Å3": {"Yb": 12.1, "O": 12.4, "F": 12.3}}, "structure": {"cell": {"a": 6.53, "b": 3.879, "c": 7.106, "beta": 136.81}, "sites": [["Yb", "2a", 0, 0, 0], ["O", "4i", 0.3828, 0, 0.476], ["F", "4i", 0.2393, 0, 0.8804]], "relaxed_in": "r²SCAN+rVV10", "starting_structure": "a calculated one from the Alexandria database"}, "ground_state": {"method": "r²SCAN+rVV10", "program": "our DFT code", "energy_above_hull_meV_per_atom": 175, "magnetic_order": "antiferromagnetic", "kind_of_order_is_decided_in_this_method": false}, "notes_on_the_results": {"notes": ["The remaining notes are on the crystal's structure and ground state.", "The crystal's relaxation moved far from the starting structure.", "The crystal's strongest bonds, judged by their lengths, formed layers before its relaxation, and now form a three-dimensional network.", "The magnetic order is undecided, since the states that were compared may fill their orbitals differently."]}, "run_times": {"this_property": ["Our DFT code, r²SCAN+rVV10 single point with Bader charges (10 atoms, 300 k-points, spin-polarised): 15 s on 16 vCPUs (AMD EPYC)."]}}